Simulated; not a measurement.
{"formula": "SrCuScSe2S", "space_group": "Cmcm", "property": "point defect", "of": {"defect": "interstitial H"}, "method": {"name": "HSE06 supercell at one k-point, with the atoms held where r²SCAN left them after a search in PBEsol, and corrected for its size", "program": "VASP 6.6.1, with our DFT code for the band gap and the permittivities, and pydefect 0.10.1 for the correction", "known_error": "Hydrogen's levels were 0.09 eV from measured ones on average in eight semiconductors."}, "notes": ["Charges from +1 to −1 were calculated, in a supercell of 60 atoms whose images lie 9.9 Å apart. There, at one mean-value k-point, away from Γ, VASP relaxed twelve defect structures with PBEsol, and then, with r²SCAN, the best at each charge that the defect held. A relaxation stops, often at its first step in the second functional, once it is predicted to gain under 4 meV more in the first or 8 meV in the second, and that gain is counted. One that runs out of steps may have up to 50 meV left. The size correction (after Kumagai and Oba) uses a static permittivity of 14 to 21 by axis.", "Only its likeliest places were calculated, so a lower one may have been missed. Only the nearest neighbours are listed, so longer bonds may be left out.", "The remaining notes are on the crystal's structure and ground state.", "r²SCAN puts Cu's and Ag's filled d levels too high, so such a compound's gap is typically 0.6 to 1.1 eV too narrow, and can close."], "values": {"host_band_gap_eV": 1.62, "stable_charges": [1, -1], "transition_levels": [{"charges": "+1/-1", "above_valence_band_eV": 1.19, "below_conduction_band_eV": 0.43}]}, "structure": {"cell": {"a": 3.935, "b": 13.292, "c": 9.914}, "sites": [["Sr", "4c", 0, 0.2606, 0.25], ["Cu", "4c", 0, 0.5253, 0.25], ["Sc", "4a", 0, 0, 0], ["Se", "8f", 0, 0.3635, 0.5564], ["S", "4c", 0, 0.9319, 0.25]], "relaxed_in": "r²SCAN", "starting_structure": "a calculated one from the Open Quantum Materials Database"}, "ground_state": {"method": "r²SCAN", "program": "our DFT code", "energy_above_hull_meV_per_atom": 0, "magnetic_order": "none"}, "notes_on_the_results": {"notes": ["VASP then ran HSE06 on three of the defect's structures and on the perfect cell, with the atoms held. Those are the states that were stable in r²SCAN or might become so, and the hybrid hasn't tested any other charge. The valence-band top is the perfect cell's highest level, moved by r²SCAN's step from its k-point to the true top, and the gap of 1.6 eV is HSE06's by our DFT code.", "As the Fermi level rises through the gap, the defect's charge goes from +1 to −1. (+1/−1) lies 1.19 eV above the valence-band top and 0.43 eV below the conduction-band bottom. It takes more than one electron at once (negative U), and there the charge 0 lies 0.26 eV higher.", "Counting from the valence-band top, the study from r²SCAN's energies, in the same gap, has (+1/−1) at 1.13 eV.", "At a charge of +1, it has 1 Se at 1.51 Å. At a charge of −1, it has 1 Cu at 1.77 Å and 2 Sc at 1.91 Å."]}, "run_times": {"this_property": ["Our DFT code, r²SCAN single point (12 atoms, 48 k-points): 14 s on 4 vCPUs (Intel Xeon).", "Our DFT code, HSE06 single point with band energies (12 atoms, 81 k-points, bands at 1 k-point): 94 s on 16 vCPUs (AMD EPYC).", "Our DFT code, r²SCAN single point with band energies (12 atoms, 96 k-points, bands at 4 k-points): 33 s on 4 vCPUs (Intel Xeon).", "Our DFT code, r²SCAN DFPT Γ-point phonons, permittivity and Born charges with their ground state (12 atoms, 96 k-points, further k-points of its own for the field's response): 53 s on 16 vCPUs (AMD EPYC).", "pydefect, finite-size charge corrections, 14 runs: 1 to 4 s each on 4 vCPUs (AMD EPYC), summing to 32 s.", "Its runs, timed or not, include those on the perfect crystal, and the semilocal search for the defect's structures."]}}